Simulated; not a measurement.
{"material": "amorphous SiO₂/largely crystalline HfO₂ with an oxide layer of 75% Pr and 25% Zr", "family": "dipole layers between amorphous silica and largely crystalline hafnia", "design": {"dopant": "Zr", "codopant": "Pr", "share": 75}, "added_cations_1e14_per_cm2": {"Pr": 5.44, "Zr": 1.81}, "method": "Learned potentials made this structure. NEP89 quenched the two films, and PET-MAD relaxed them, and then, with every mass set to 25 u, melted the middle of the stack at 5000 K, held it at 3200 K for 4.5 ps, cooled it to 1400 K in 9 ps and then to 100 K, and relaxed it. r²SCAN in our DFT code at 500 eV (PAW, Γ point, dipole correction) then relaxed it for up to 12 steps, towards 0.12 eV/Å. Atoms tagged 0 stayed where the potentials put them, and those tagged 2 moved as one body. The undoped stacks' and crystalline oxides' values were calculated beforehand in our DFT code, with the same PAW files. A threshold shift is the vacuum step of a blank, which is the same stack with a layer of HfO₂, less this stack's. The learned potential is poor for open 4f shells, so it melted La in place of Pr, and only the DFT relaxation tells the two apart. There Pr is trivalent, with its 4f electrons held in the core, so their levels are left out of the gap.", "check_against_measurements": "This method missed its check: for six elements, differences between mean shifts were 0.32 V off, where 0.25 was allowed and predicting no change gives 0.44. That supports a large change's direction, and not its size. The other quantities are unchecked. No measured shift was compared for Pr. No measured shift was compared for Zr.", "limits": "There is no silicon channel, gate metal or fixed charge, and the layer was put at the interface by hand. The potentials have no explicit long-range electrostatics. PET-MAD's energies favour large dipoles more than r²SCAN's do, so it probably exaggerates differences between layers. The slab's free faces can set its gap. The melt's height is fixed by an assumed volume for each oxide, which the added thickness mostly repeats.", "note": "This is one small glass. Its step scatters from glass to glass by 0.6 to 1.2 V, depending on the layer, so only the mean of many is a prediction. A state's shares are as our DFT code divides it among the atoms, and another division would give other shares.", "caution": "Some of these results are doubtful; see the notes after them.", "zero_of_the_shifts": "The blank only adds HfO₂ to HfO₂, which should shift nothing, yet its vacuum step lies 0.26 ± 0.05 V from that of the stack with no layer, for an unknown cause. So the zero of these shifts is unsure by about that much, and those from the blank were mostly more negative than the measured ones.", "threshold_shift_of_all_cells_V": {"mean": -0.411, "standard_error": 0.062, "cells": 128, "mean_from_the_stack_with_no_layer": -0.146}, "r2SCAN": {"vacuum_step_hafnia_less_silica_eV": -1.367, "slab_gap_eV": 4.289, "highest_filled_state_shares": {"O": 0.95, "Si": 0.01, "Hf": 0.01, "Pr": 0.02, "Zr": 0.0}, "lowest_empty_state_shares": {"O": 0.41, "Si": 0.0, "Hf": 0.46, "Pr": 0.02, "Zr": 0.1}, "threshold_shift_V": -0.457, "largest_force_left_eV_per_angstrom": 0.06, "dopants": {"Pr": {"effective_coordination_number": 4.95, "oxygen_bond_angstrom": 2.391, "share_of_its_oxygens_on_Si": 0.4, "share_of_its_oxygens_on_Hf": 0.48}, "Zr": {"effective_coordination_number": 5.66, "oxygen_bond_angstrom": 2.091, "share_of_its_oxygens_on_Si": 0.25, "share_of_its_oxygens_on_Hf": 0.67}}, "Si_O_Si_bridges": 42, "oxygens_on_one_Si": 12, "O_O_bonds": 0}, "structure_from_the_learned_potentials": {"cell_angstrom": [10.5, 10.5, 30.0], "elements": "O Si O O O O O O Si Si O O O Si O O O Si O O Si O O O Si Si O Si Si Si Si O O O O O O Si Si O Si O Si O O O O O Si Si O O O Si O O O Si O O Si O Si O O Si Si O O O O O Hf O O O Hf O O O O O O O O O Hf O Hf O O O O O O O Hf O O O O O Hf O Hf O O O Hf O Hf Hf Hf O O O Hf O Hf Hf O O O Hf Hf O Hf O Hf O O Hf O O O Hf O Hf Hf Hf O Hf O O O Pr Zr O O Pr Pr O O Pr O O Zr O O Pr O O O O Pr", "tags": "110000110001111101010001101100011000100010010101110001001001010101101000212111222211222212122122111221111212222212121111211221222122111112122111111111111111111111111", "positions_angstrom": [[8.48, 4.616, 12.69], [0.6, 1.374, 9.478], [7.84, 9.416, 5.962], [8.157, 5.403, 7.751], [1.144, 0.239, 6.209], [3.814, 4.537, 5.949], [6.964, 6.567, 11.459], [6.569, 0.822, 10.106], [5.002, 1.686, 6.484], [2.759, 5.348, 6.912], [5.724, 2.92, 5.738], [0.855, 0.09, 14.249], [5.544, 8.682, 10.465], [3.357, 7.173, 13.474], [9.355, 9.45, 12.842], [4.638, 7.464, 12.494], [7.448, 3.324, 9.26], [8.362, 5.73, 11.557], [1.737, 1.59, 8.331], [4.017, 6.771, 14.87], [8.158, 5.497, 6.124], [0.932, 2.723, 6.011], [3.029, 6.828, 6.33], [8.974, 5.208, 10.13], [9.148, 8.563, 11.531], [9.995, 9.21, 9.014], [10.341, 8.616, 10.466], [0.465, 2.186, 11.685], [6.322, 9.556, 6.528], [4.019, 7.942, 6.946], [8.679, 4.283, 8.802], [4.888, 5.93, 10.396], [9.272, 7.017, 12.073], [1.177, 5.092, 6.811], [6.14, 9.698, 8.146], [0.122, 8.522, 5.966], [0.873, 8.493, 15.752], [4.744, 5.787, 8.808], [5.435, 4.437, 6.193], [9.903, 0.354, 9.064], [5.534, 7.248, 11.213], [5.652, 0.36, 5.868], [0.051, 3.935, 6.588], [7.578, 5.879, 16.942], [9.838, 3.474, 7.983], [5.101, 3.02, 10.411], [8.956, 8.503, 8.002], [1.363, 1.004, 10.913], [1.854, 9.443, 14.861], [6.14, 2.301, 9.446], [4.578, 7.365, 8.382], [5.369, 8.294, 6.114], [9.338, 4.465, 5.635], [9.817, 0.255, 13.705], [8.583, 6.984, 5.724], [2.973, 9.179, 6.855], [10.333, 2.643, 10.223], [1.333, 9.26, 6.812], [5.412, 1.902, 8.029], [1.306, 3.372, 12.319], [9.041, 8.372, 6.38], [2.49, 8.561, 13.655], [1.845, 1.586, 6.711], [7.961, 9.152, 10.502], [5.596, 4.886, 7.755], [6.89, 4.427, 17.021], [6.575, 9.735, 9.758], [3.397, 1.702, 6.301], [3.029, 10.048, 15.818], [3.217, 5.222, 8.494], [0.969, 8.95, 8.369], [6.674, 5.241, 5.494], [6.487, 7.773, 24.08], [4.159, 0.579, 18.793], [10.443, 6.034, 24.453], [9.418, 1.08, 18.679], [0.778, 7.074, 17.064], [1.65, 0.698, 18.865], [2.385, 9.53, 24.5], [5.19, 9.522, 24.449], [2.704, 4.275, 22.676], [10.484, 4.286, 22.49], [6.597, 9.594, 20.302], [4.092, 2.445, 20.763], [2.386, 6.025, 24.494], [7.96, 0.776, 22.689], [6.486, 0.774, 24.076], [7.632, 9.527, 24.506], [0.126, 7.844, 20.384], [10.49, 0.777, 22.493], [1.556, 7.974, 18.847], [10.436, 2.538, 24.444], [2.709, 0.775, 22.685], [5.794, 9.515, 16.785], [5.24, 7.767, 22.491], [7.962, 7.78, 22.695], [4.53, 0.569, 16.678], [4.078, 4.3, 18.977], [4.136, 6.046, 20.857], [5.233, 4.272, 22.483], [2.38, 2.53, 24.495], [9.306, 2.52, 20.826], [5.551, 0.806, 20.337], [9.381, 9.493, 20.659], [2.836, 2.503, 19.099], [10.492, 7.791, 22.5], [4.719, 3.719, 13.55], [7.956, 4.281, 22.683], [3.824, 6.024, 22.966], [7.627, 2.527, 24.495], [9.074, 6.03, 22.979], [1.236, 4.279, 24.073], [0.227, 4.249, 20.362], [5.239, 0.769, 22.488], [4.123, 9.537, 20.883], [5.189, 6.018, 24.445], [5.572, 7.815, 20.377], [6.654, 2.581, 20.631], [2.769, 9.537, 19.389], [2.855, 5.941, 19.194], [5.185, 2.525, 24.442], [9.362, 4.246, 18.83], [4.115, 7.799, 18.927], [1.242, 7.78, 24.083], [1.236, 0.779, 24.078], [6.651, 5.995, 20.569], [3.825, 9.526, 22.972], [7.632, 6.023, 24.504], [9.069, 2.53, 22.97], [6.761, 4.264, 18.691], [10.442, 9.538, 24.464], [3.82, 2.526, 22.965], [2.635, 6.328, 17.226], [5.428, 4.64, 16.371], [9.639, 7.429, 18.486], [8.075, 2.552, 19.122], [2.076, 3.901, 15.069], [6.482, 4.274, 24.071], [0.151, 0.767, 20.336], [9.078, 9.53, 22.984], [2.71, 7.778, 22.688], [5.476, 4.301, 20.426], [1.328, 6.016, 20.513], [9.329, 6.111, 20.797], [1.575, 4.185, 18.719], [5.111, 7.238, 16.712], [8.107, 6.072, 19.044], [0.076, 5.557, 16.103], [9.793, 3.358, 14.71], [7.844, 9.682, 18.203], [0.419, 3.277, 16.58], [8.715, 0.634, 14.787], [1.323, 2.518, 20.569], [3.577, 4.035, 11.739], [6.801, 7.623, 18.69], [6.688, 1.135, 18.568], [3.996, 3.538, 15.384], [1.38, 9.544, 20.799], [9.824, 1.516, 12.629], [0.356, 5.132, 13.719], [7.776, 3.137, 16.659], [3.207, 2.32, 17.064], [2.462, 6.009, 12.8], [5.25, 1.829, 15.399], [7.744, 2.691, 14.223]]}, "structure_after_r2SCAN": {"cell_angstrom": [10.5, 10.5, 30.0], "elements": "O Si O O O O O O Si Si O O O Si O O O Si O O Si O O O Si Si O Si Si Si Si O O O O O O Si Si O Si O Si O O O O O Si Si O O O Si O O O Si O O Si O Si O O Si Si O O O O O Hf O O O Hf O O O O O O O O O Hf O Hf O O O O O O O Hf O O O O O Hf O Hf O O O Hf O Hf Hf Hf O O O Hf O Hf Hf O O O Hf Hf O Hf O Hf O O Hf O O O Hf O Hf Hf Hf O Hf O O O Pr Zr O O Pr Pr O O Pr O O Zr O O Pr O O O O Pr", "tags": "110000110001111101010001101100011000100010010101110001001001010101101000212111222211222212122122111221111212222212121111211221222122111112122111111111111111111111111", "positions_angstrom": [[8.516, 4.639, 12.737], [0.609, 1.364, 9.487], [7.84, 9.416, 5.962], [8.157, 5.403, 7.751], [1.144, 0.239, 6.209], [3.814, 4.537, 5.949], [6.945, 6.532, 11.479], [6.555, 0.835, 10.097], [5.002, 1.686, 6.484], [2.759, 5.348, 6.912], [5.724, 2.92, 5.738], [0.857, 0.14, 14.232], [5.575, 8.68, 10.468], [3.384, 7.231, 13.523], [9.366, 9.495, 12.822], [4.637, 7.497, 12.497], [7.448, 3.324, 9.26], [8.367, 5.732, 11.58], [1.737, 1.59, 8.331], [4.076, 6.867, 14.908], [8.158, 5.497, 6.124], [0.932, 2.723, 6.011], [3.029, 6.828, 6.33], [8.959, 5.202, 10.144], [9.16, 8.59, 11.524], [9.995, 9.21, 9.014], [10.356, 8.612, 10.462], [0.52, 2.197, 11.68], [6.322, 9.556, 6.528], [4.019, 7.942, 6.946], [8.679, 4.283, 8.802], [4.858, 5.946, 10.403], [9.252, 7.043, 12.073], [1.177, 5.092, 6.811], [6.14, 9.698, 8.146], [0.122, 8.522, 5.966], [0.903, 8.625, 15.821], [4.744, 5.787, 8.808], [5.435, 4.437, 6.193], [9.903, 0.354, 9.064], [5.533, 7.252, 11.223], [5.652, 0.36, 5.868], [0.051, 3.935, 6.588], [7.553, 6.04, 17.0], [9.838, 3.474, 7.983], [5.075, 3.058, 10.383], [8.956, 8.503, 8.002], [1.372, 0.981, 10.915], [1.875, 9.534, 14.88], [6.124, 2.318, 9.446], [4.578, 7.365, 8.382], [5.369, 8.294, 6.114], [9.338, 4.465, 5.635], [9.82, 0.307, 13.684], [8.583, 6.984, 5.724], [2.973, 9.179, 6.855], [10.38, 2.658, 10.224], [1.333, 9.26, 6.812], [5.412, 1.902, 8.029], [1.389, 3.373, 12.312], [9.041, 8.372, 6.38], [2.51, 8.619, 13.7], [1.845, 1.586, 6.711], [7.985, 9.178, 10.48], [5.596, 4.886, 7.755], [6.874, 4.583, 17.08], [6.581, 9.749, 9.753], [3.397, 1.702, 6.301], [3.037, 10.19, 15.821], [3.217, 5.222, 8.494], [0.969, 8.95, 8.369], [6.674, 5.241, 5.494], [6.474, 7.913, 24.135], [4.137, 0.714, 18.849], [10.43, 6.174, 24.508], [9.395, 1.194, 18.73], [0.771, 7.202, 17.105], [1.627, 0.826, 18.924], [2.372, 9.67, 24.556], [5.177, 9.662, 24.505], [2.691, 4.415, 22.732], [10.471, 4.426, 22.545], [6.57, 9.738, 20.371], [4.087, 2.573, 20.822], [2.373, 6.165, 24.549], [7.947, 0.916, 22.744], [6.473, 0.914, 24.132], [7.619, 9.667, 24.561], [0.112, 7.979, 20.434], [10.478, 0.917, 22.548], [1.545, 8.096, 18.913], [10.423, 2.678, 24.499], [2.696, 0.915, 22.74], [5.789, 9.642, 16.873], [5.228, 7.907, 22.546], [7.949, 7.92, 22.75], [4.521, 0.687, 16.741], [4.074, 4.428, 19.047], [4.121, 6.197, 20.909], [5.22, 4.412, 22.539], [2.367, 2.67, 24.55], [9.302, 2.655, 20.872], [5.538, 0.956, 20.394], [9.358, 9.627, 20.701], [2.833, 2.626, 19.168], [10.479, 7.931, 22.556], [4.775, 3.782, 13.614], [7.943, 4.421, 22.738], [3.811, 6.164, 23.022], [7.614, 2.667, 24.55], [9.061, 6.17, 23.034], [1.223, 4.419, 24.128], [0.213, 4.381, 20.418], [5.226, 0.909, 22.544], [4.104, 9.669, 20.937], [5.176, 6.158, 24.5], [5.55, 7.942, 20.438], [6.658, 2.726, 20.695], [2.749, 9.663, 19.454], [2.838, 6.07, 19.257], [5.172, 2.665, 24.497], [9.362, 4.378, 18.876], [4.11, 7.929, 18.973], [1.229, 7.92, 24.138], [1.224, 0.919, 24.133], [6.644, 6.119, 20.644], [3.812, 9.666, 23.027], [7.619, 6.163, 24.559], [9.056, 2.67, 23.025], [6.758, 4.407, 18.746], [10.429, 9.678, 24.519], [3.807, 2.666, 23.02], [2.63, 6.47, 17.287], [5.4, 4.802, 16.464], [9.618, 7.573, 18.526], [8.069, 2.684, 19.165], [2.13, 4.011, 15.086], [6.469, 4.414, 24.127], [0.136, 0.899, 20.382], [9.065, 9.67, 23.039], [2.697, 7.918, 22.743], [5.477, 4.434, 20.486], [1.311, 6.151, 20.571], [9.313, 6.251, 20.85], [1.571, 4.322, 18.79], [5.115, 7.362, 16.804], [8.095, 6.21, 19.11], [0.132, 5.696, 16.087], [9.88, 3.352, 14.796], [7.805, 9.812, 18.326], [0.556, 3.42, 16.66], [8.694, 0.665, 14.749], [1.321, 2.65, 20.622], [3.616, 4.118, 11.791], [6.79, 7.748, 18.778], [6.655, 1.299, 18.626], [4.043, 3.66, 15.433], [1.363, 9.677, 20.862], [9.856, 1.576, 12.625], [0.387, 5.119, 13.747], [7.744, 3.291, 16.702], [3.158, 2.451, 17.112], [2.483, 6.059, 12.863], [5.307, 1.966, 15.528], [7.797, 2.755, 14.344]]}, "notes_on_the_results": {"known_limit": "Where our DFT code holds a lanthanide's 4f shell in the core, it uses pslibrary's PAW files with an added f projector. That projector was set by agreement with VASP, so a repeat in VASP isn't wholly independent. "}, "run_times": ["melt and quench of 2 cells with the learned potential PET-MAD, 64 runs (165 atoms): 2,134 to 5,197 s each on 4 vCPUs (AMD EPYC, Intel Xeon).", "r²SCAN relaxation in our DFT code, 128 runs (165 atoms): 143 to 984 s each on 16 vCPUs (AMD EPYC, Intel Xeon).", "HSE06 single point in our DFT code, 4 runs (165 atoms): 661 to 1,002 s each on 16 vCPUs (AMD EPYC, Intel Xeon)."]}